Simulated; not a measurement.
{"formula": "CdIn2Te4", "space_group": "I-4", "property": "the band gap in the modified Becke–Johnson potential, a semilocal stand-in for a hybrid", "method": {"name": "the mBJ potential, starting from the crystal as relaxed in r²SCAN+rVV10", "program": "VASP 6.6.1", "run_in": "mBJ", "in_general": "Tran and Blaha's potential (2009) is made for gaps. It is self-consistent on the ground state's structure and magnetic order, without spin–orbit coupling. In our tests against measured gaps, it erred by 0.2 eV without bias for 29 common s–p semiconductors, where r²SCAN was 0.55 too low. mBJ averaged 0.7 too low for wide-gap insulators, 0.4 for empty d shells and 1.3 for copper(I). Open d shells can be far off. VASP gives the potential and its levels, and our own scripts find the band edges.", "caveats": ["The authors of mBJ fitted its two parameters to the measured band gaps of 23 solids, and this crystal may have been among them."]}, "structure": {"cell": {"a": 6.292, "c": 12.475}, "sites": [["Cd", "2a", 0, 0, 0], ["In", "2b", 0, 0, 0.5], ["In", "2c", 0, 0.5, 0.25], ["Te", "8g", 0.2236, 0.2721, 0.6376]], "relaxed_in": "r²SCAN+rVV10", "starting_structure": "a measured one from the Crystallography Open Database"}, "values": {"band_gap_in_mBJ_in_eV": 1.6, "excess_of_the_least_direct_gap_over_the_band_gap_in_mBJ_in_eV": 0}, "notes_on_the_results": {"notes": ["Band gap in mBJ, by VASP, on the structure that r²SCAN+rVV10 gave: 1.60 eV, direct, at Γ.", "The potential's strength c, which follows from the cell's mean of |∇ρ|/ρ, is 1.22. Becke and Johnson's own potential has c = 1.", "Band gap in r²SCAN+rVV10 itself, by our DFT code in the ground state: 1.34 eV, direct, at Γ."]}, "run_times": {"this_calculation": ["VASP, mBJ ground state and band-edge search (7 atoms, 36 k-points): 77 s on 16 vCPUs (AMD EPYC)."]}}